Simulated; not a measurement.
{"formula": "TlDyTe2", "space_group": "R-3m", "property": "Seebeck coefficient against doping and temperature", "of": {"carriers": "holes"}, "method": {"name": "Boltzmann equation at a constant relaxation time, on HSE06's bands without spin–orbit coupling, as our own script fitted them to its levels and r²SCAN's", "program": "Our DFT code and BoltzTraP2 26.3.1", "known_error": "In our tests on 16 doped crystals with gaps under 1 eV in r²SCAN, it missed 66 measured coefficients by 20 μV/K in the median, and nine in ten by under 70. Those tests were with spin–orbit coupling. Our checks add no k-points between the lines that a note describes, so a value can occasionally be off by several times what they show, above all where many bands cross near an edge, as in a supercell."}, "notes": ["Each mass is that of one parabolic band with as many holes and the same conductivity or Seebeck coefficient. Those are of the holes alone, and count the undoped crystal's own among them.", "The values without an axis are for grains of all orientations side by side.", "While one sign of carrier conducts, the coefficient depends on how the relaxation time changes with energy, and not on its length. The second set of values has scattering in proportion to the density of states, which in doped crystals missed measurements by more, nearly always falling short, and sometimes had the wrong sign.", "The highest power factor is sought among the dopings of 10¹⁷ to 10²¹ per cm³ that give the coefficient the carriers' own sign, and leave the Fermi level within 0.5 eV of the gap.", "Doping only moves the Fermi level in the static crystal's bands, which is crude at 10²¹ per cm³. Phonon drag and polarons are left out, and whether the crystal can be so doped or so heated isn't calculated.", "The remaining notes are on the crystal's structure and ground state.", "Dy is calculated as trivalent, with its 4f electrons held in the core, so their moment and levels are left out. Its PAW file is pslibrary's, regenerated with an added f projector that was set by agreement with VASP.", "Without spin–orbit coupling, a narrow gap in r²SCAN+rVV10 of a compound of Sb, Te, Hg or Tl can be too wide as well as too narrow.", "With spin–orbit coupling a gap in r²SCAN+rVV10 is usually too narrow, so it needn't be nearer the real one than the gap without.", "The ground state's values with spin–orbit coupling are our DFT code's without it, plus the changes that VASP finds in r²SCAN, since our DFT code can't add it with our PAW files that hold 4f electrons in the core."], "caution": "Some of these results are doubtful; see the notes after them.", "values": {"net_doping_per_cm3": [1e+18, 1e+19, 1e+20, 1e+21], "seebeck_coefficient_microvolt_per_K": {"300 K": [289, 118, 33, null], "600 K": [381, 194, 66, null], "900 K": [419, 247, 97, null]}, "seebeck_coefficient_with_scattering_by_density_of_states_microvolt_per_K": {"300 K": [242, null, 11, null], "600 K": [326, 142, 26, null], "900 K": [375, 187, 44, null]}, "seebeck_coefficient_by_axis_microvolt_per_K": {"a": {"300 K": [290, 118, 34, null], "600 K": [382, 195, 69, null], "900 K": [408, 249, 101, null]}, "c": {"300 K": [null, 117, 32, null], "600 K": [380, 192, 63, null], "900 K": [432, 244, 93, null]}}, "conductivity_over_relaxation_time_1e18_per_ohm_m_s": {"300 K": [0.14, 1.3, 10, null], "600 K": [0.13, 1.2, 10, null], "900 K": [0.12, 1.2, 9.8, null]}, "conductivity_over_relaxation_time_by_axis_1e18_per_ohm_m_s": {"a": {"300 K": [0.11, 1.1, 8.5, null], "600 K": [0.1, 1.0, 8.4, null], "900 K": [0.1, 0.95, 8.2, null]}, "c": {"300 K": [null, 1.8, 14, null], "600 K": [0.18, 1.7, 14, null], "900 K": [0.17, 1.6, 13, null]}}, "undoped_seebeck_coefficient_microvolt_per_K": {"600 K": 273, "900 K": 164}, "undoped_seebeck_coefficient_with_scattering_by_density_of_states_microvolt_per_K": {"600 K": 768, "900 K": 507}, "undoped_seebeck_coefficient_by_axis_microvolt_per_K": {"a": {"600 K": 12, "900 K": -27}, "c": {"600 K": 779, "900 K": 546}}, "undoped_conductivity_over_relaxation_time_1e18_per_ohm_m_s": {"600 K": 0.00082, "900 K": 0.03}, "undoped_conductivity_over_relaxation_time_by_axis_1e18_per_ohm_m_s": {"a": {"600 K": 0.00081, "900 K": 0.03}, "c": {"600 K": 0.00084, "900 K": 0.03}}, "undoped_carriers_of_each_sign_per_cm3": {"600 K": 4500000000000000.0, "900 K": 1.8e+17}, "fermi_level_below_the_valence_band_top_eV": {"300 K": [-0.02, 0.07, 0.33, null], "600 K": [-0.1, 0.04, 0.32, null], "900 K": [-0.2, -0.01, 0.3, null]}, "conductivity_mass_in_electron_masses": {"300 K": [0.2, 0.21, 0.27, null], "600 K": [0.22, 0.23, 0.28, null], "900 K": [0.24, 0.24, 0.29, null]}, "seebeck_mass_in_electron_masses": {"300 K": [0.2, 0.2, 0.24, null], "600 K": [0.21, 0.21, 0.24, null], "900 K": [0.22, 0.22, 0.25, null]}, "highest_power_factor_over_relaxation_time_1e10_W_per_m_K2_s": {"300 K": null, "600 K": 5.1, "900 K": 9.5}, "doping_at_that_power_factor_per_cm3": {"300 K": null, "600 K": 3e+19, "900 K": 6e+19}, "seebeck_coefficient_at_that_power_factor_microvolt_per_K": {"300 K": null, "600 K": 131, "900 K": 127}, "gap_of_these_bands_eV": 0.95}, "structure": {"cell": {"a": 4.399, "c": 24.271}, "sites": [["Tl", "3a", 0, 0, 0], ["Dy", "3b", 0, 0, 0.5], ["Te", "6c", 0, 0, 0.2384]], "relaxed_in": "r²SCAN+rVV10", "starting_structure": "a calculated one from the Materials Project"}, "ground_state": {"method": "r²SCAN+rVV10", "program": "our DFT code", "energy_above_hull_meV_per_atom": 0, "magnetic_order_without_4f_moments": "none"}, "notes_on_the_results": {"notes": ["The bands are r²SCAN's, corrected by a fit to HSE06's own levels at 58 k-points. Near the edges the fit misses a point that is left out of it by about 2 meV, on average.", "The bands have a gap of 0.95 eV, against a gap of 0.76 eV in r²SCAN. The 4f electrons of Dy are held in the core. That leaves out their moments, which would scatter the carriers, and their levels, which may lie in the gap and trap them.", "Within 0.3 eV of their top, the valence bands have maxima at the zone-boundary point k = (0, 0, 1.5) (one valley). Here k is in the reciprocal axes of the conventional cell. Valleys with a barrier of under 15 meV between them count as one. Where two bands cross, the interpolation can make the crossing look like a valley.", "These bands leave out spin–orbit coupling, which our DFT code can't give with the PAW files that we made to hold 4f in the core. It would change the coefficient wherever it splits or moves a band's edge. In VASP's r²SCAN, the bands have a gap of 0.65 eV with it, and a gap of 0.78 eV without.", "The sums count the calculated bands' states within 1.2 eV of the band edges, with BoltzTraP2's limit on the Fermi function's argument (fd._FD_XMAX) set to 60. For the second set, our script finds the mean squared velocity at each energy in bins of 0.005 meV, on up to eight randomly shifted k-meshes.", "BoltzTraP2 interpolated the bands from 1,278 k-points that symmetry leaves distinct, and misses further points near the edges by about 1 meV. The crystal's lattice planes lie up to 8.1 Å apart, so each k-point near a band edge was put on a line of 16 across the zone, at right angles to those planes. As a check, the sums were repeated with lines of half as many, and with a Fourier series that is smoother from one line to the next, each time with other random shifts. That changes the given tables of Seebeck coefficients and conductivities by 4% or less, with a coefficient's size taken as at least 86 μV/K and at most 500. Any that it changes by over 5%, or doesn't give, is null, as is an axis's coefficient wherever its conductivity is. So is any mass or power factor that rests on one, or itself changes by over 10%, or whose best doping isn't settled.", "The undoped crystal's own electrons and holes change the coefficient by 10 μV/K or more up to 10¹⁸ per cm³ at 900 K, and the second set's often at heavier doping and lower temperature too. Those values hang on the gap, and on giving electrons and holes the same relaxation time.", "The undoped values hang on the gap, and the coefficient above all on the assumption that electrons and holes have the same relaxation time. At 600 K they hold only for a perfect crystal, since a real one's defects can outnumber so few carriers. At 300 K so few carriers cross the gap that they aren't given.", "A Seebeck coefficient is also null where the Fermi level would lie over 0.5 eV beyond the gap, which wasn't calculated.", "The remaining notes are on the crystal's structure and ground state.", "The ground state's band edges weren't searched for again with spin–orbit coupling, so its gap with that may be too wide."]}, "run_times": {"this_property": ["Our DFT code, r²SCAN single point, 2 runs (4 atoms): 6 s (81 k-points) and 15 s (338 k-points) on 4 vCPUs (Intel Xeon).", "Our DFT code, r²SCAN single point with band energies, 6 runs (4 atoms, 196 k-points): from 6 s (bands at 10 k-points) to 23 s (bands at 99 k-points) on 4 vCPUs (Intel Xeon), summing to 75 s.", "Gaussian-process model of a hybrid's correction to the bands, 3 runs: 1 to 2 s each on 4 vCPUs (AMD EPYC), summing to 5 s.", "Our DFT code, HSE06 single point with band energies, 2 runs (4 atoms, 50 k-points, light settings): 52 s (bands at 20 k-points) and 94 s (bands at 28 k-points) on 16 vCPUs (AMD EPYC).", "Our DFT code, r²SCAN single point with band energies, 4 runs (4 atoms, 196 k-points): from 12 s (bands at 222 k-points) to 13 s (bands at 221 k-points) on 16 vCPUs (Intel Xeon), summing to 51 s.", "BoltzTraP2, band interpolation and Boltzmann transport, 3 runs (4 atoms, 6 bands): from 11 s (650 irreducible k-points) to 16 s (1,278 irreducible k-points) on 4 vCPUs (AMD EPYC), summing to 42 s.", "BoltzTraP2, band interpolation and search for valleys (4 atoms, 6 bands, 399 irreducible k-points): 3 s on 4 vCPUs (AMD EPYC).", "Together these used 62 vCPU-minutes."]}}